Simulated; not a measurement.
{"formula": "K3Nb2AsSe11", "space_group": "Cc", "property": "the gap in a hybrid that is tuned to an exact condition in this crystal", "method": {"name": "an optimally tuned hybrid, starting from the crystal as relaxed in r²SCAN+rVV10", "program": "Our DFT code; Quantum ESPRESSO 7.5 and the patched development version 8.0dev_s227 for the tuning; Wannier90 4.0.3", "run_in": "an optimally tuned hybrid with spin–orbit coupling", "in_general": "It is a PBE-based variant of Wing et al.'s hybrid (arXiv:2012.03278). Exact exchange has a share 1/ε∞ at long range. At short range it is tuned until removing an electron from a valence Wannier function costs its level's depth. Elements beyond Ni bring spin–orbit coupling. On 16 simple solids' measured cells, ours missed measured gaps by 0.13 eV on average, 0.4 at worst, allowing for omitted zero-point motion. Quantum ESPRESSO gives the energies, Wannier90 the function, pydefect the images' term and our DFT code the bands. Our own scripts find the share and the function's level and spread, and take spin–orbit coupling and off-mesh edges from a simpler hybrid.", "caveats": ["With r²SCAN's permittivity in place of a hybrid's, this version's gaps lay 0.1 eV under the published method's on average in 16 solids, and 0.3 eV under at most."]}, "notes": ["The crystal as relaxed in r²SCAN+rVV10 was calculated, with no atom moved, in a hybrid based on PBE whose share of exact exchange changes smoothly with the distance between electrons, from one value to another, and is half-way at 1.3 Å. That distance, set by a range parameter of 0.2 per bohr, is held fixed. Quantum ESPRESSO and Wannier90 tuned the share, and our DFT code gave the bands.", "The share at short range was tuned on a Wannier function of the topmost isolated valence bands (30 per formula unit), the one whose mean level was highest in a first trial. Its centre is at Se, and its spread is 2.56 Å²."], "caution": "Some of these results are doubtful; see the notes after them.", "structure": {"cell": {"a": 14.928, "b": 12.868, "c": 9.944, "beta": 100.68}, "sites": [["K", "4a", 0, 0.0687, 0], ["K", "4a", 0.1174, 0.4192, 0.7527], ["K", "4a", 0.2453, 0.0758, 0.6643], ["Nb", "4a", 0.1996, 0.2265, 0.2715], ["Nb", "4a", 0.3851, 0.2927, 0.0865], ["As", "4a", 0.4619, 0.1501, 0.8164], ["Se", "4a", 0.0391, 0.1704, 0.6717], ["Se", "4a", 0.0881, 0.3115, 0.0707], ["Se", "4a", 0.1184, 0.3494, 0.4265], ["Se", "4a", 0.127, 0.0751, 0.3305], ["Se", "4a", 0.2031, 0.2017, 0.0107], ["Se", "4a", 0.2995, 0.4658, 0.0251], ["Se", "4a", 0.3088, 0.4064, 0.2503], ["Se", "4a", 0.3334, 0.2465, 0.4824], ["Se", "4a", 0.3695, 0.1548, 0.293], ["Se", "4a", 0.393, 0.3168, 0.8251], ["Se", "4a", 0.3957, 0.0916, 0.0096]], "relaxed_in": "r²SCAN+rVV10", "starting_structure": "a measured one from the Crystallography Open Database"}, "values": {"band_gap_by_the_optimally_tuned_hybrid_in_eV": 2.17, "excess_of_the_least_direct_gap_over_the_band_gap_by_the_optimally_tuned_hybrid_in_eV": 0.05, "tuned_share_of_exact_exchange_at_short_range_in_%": 26.2, "spread_of_the_Wannier_function_that_it's_tuned_on_in_Å²": 2.56}, "notes_on_the_results": {"notes": ["At long range the share is 14.2%, the inverse of the electronic permittivity, which by perturbation theory in r²SCAN is 7.02, the mean of the principal values 5.76, 6.12 and 9.19. One share is a rough description of screening that differs so much by direction.", "In exact theory, taking an electron out of the highest filled level costs just that level's depth. A solid's bands are too spread out to show whether a hybrid obeys this, so it is asked of the function. In a cell of 34 atoms, with 0.30 eV added for the hole's periodic images, taking the electron out cost within 0.01 eV of the depth at a share of 26%, and 0.07 eV less than the depth at a share of 30%. A straight line through those gives the tuned share, 26.2%. An error of a tenth in the images' term would move that by 1.7 points.", "Band gap in the tuned hybrid, with spin–orbit coupling: 2.17 eV, indirect, from a point near k = (0.41, 0, 0.27) to a point near k = (0.88, 0.04, −0.54). At their nearest, the two edges' k-points lie 0.25 Å⁻¹ apart. The least direct gap is 2.22 eV, at a point near k = (0.76, 0.06, −0.59). Without the coupling the band gap is 2.21 eV. The change that the coupling makes was found on a coarser k-mesh. Here k is in the reciprocal axes of the conventional cell."]}, "run_times": {"this_calculation": ["Our DFT code, r²SCAN DFPT permittivity and Born charges with their ground state (34 atoms, 32 k-points, further k-points of its own for the field's response): 4.1 min on 16 vCPUs (AMD EPYC).", "pydefect, image-charge correction: 2 s on 4 vCPUs (AMD EPYC).", "Our DFT code, PBE-based global hybrid single point with band energies, 2 runs (34 atoms): 6.8 min (4 k-points, bands at 7 k-points) and 12 min (9 k-points, bands at 9 k-points) on 32 vCPUs (AMD EPYC).", "Our DFT code, range-separated hybrid single point, 2 runs (34 atoms): 1.8 min (4 k-points) and 2.3 min (9 k-points) on 32 vCPUs (AMD EPYC).", "Our DFT code, r²SCAN+SOC single point with band energies (34 atoms, 9 k-points, with a search for the band edges over many further k-points): 2.2 min on 16 vCPUs (Intel Xeon).", "Our DFT code, PBE-based global hybrid+SOC single point with band energies (34 atoms, 4 k-points, bands at 5 k-points): 27 min on 32 vCPUs (AMD EPYC)."]}}